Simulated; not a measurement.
{"formula": "Fe2Ti3Sn(PO4)6", "space_group": "P1", "property": "magnetic ground state among collinear orders", "method": {"name": "r²SCAN+U (U = 2.5 eV on Fe and 1.4 eV on Ti)", "program": "dft", "known_error": "On oxides and halides with a U in our tests, it told rightly whether a magnet has a net moment or is an antiferromagnet in 158 of 184, missed measured ordered moments by 0.3 μB on average, and gave an order to 10 of 11 that really have none. Its competing phases and elements may have used any of our builds. Put on one zero, their energies agreed within 0.13 meV per atom in nine of ten, but about one magnetic run in fifty ended in another state."}, "notes": ["The moments are spins alone, and a site's is that within a sphere whose radius is about 0.4 of its atom's shortest bond.", "A label such as Fe2 counts that element's sites, in the structure's order.", "The values with spin–orbit coupling rest on a further run, with no atom moved and the spins started along c. All the others leave it out.", "In our tests on oxides, the gap in r²SCAN with a U missed measured ones by 0.5 eV on average, and was about as often too wide as too narrow.", "With a U, an order of the d orbitals can distort a crystal far more than it really does."], "caution": "Some of these results are doubtful; see the notes after them.", "structure": {"cell": {"a": 8.495, "b": 8.571, "c": 8.576, "alpha": 60.71, "beta": 60.97, "gamma": 60.93}, "sites": [["Fe", "1a", 0, 0, 0], ["Fe", "1a", 0.4957, 0.4971, 0.4975], ["Ti", "1a", 0.146, 0.1478, 0.1482], ["Ti", "1a", 0.3591, 0.3586, 0.358], ["Ti", "1a", 0.8587, 0.8588, 0.8596], ["Sn", "1a", 0.6447, 0.6452, 0.6457], ["P", "1a", 0.0486, 0.4544, 0.7582], ["P", "1a", 0.2539, 0.9585, 0.5453], ["P", "1a", 0.4513, 0.7589, 0.0461], ["P", "1a", 0.5465, 0.2538, 0.9601], ["P", "1a", 0.7584, 0.0468, 0.4531], ["P", "1a", 0.9564, 0.5438, 0.2553], ["O", "1a", 0.0032, 0.6106, 0.8228], ["O", "1a", 0.004, 0.3824, 0.1912], ["O", "1a", 0.0687, 0.2596, 0.917], ["O", "1a", 0.0957, 0.9399, 0.7375], ["O", "1a", 0.1057, 0.5036, 0.3291], ["O", "1a", 0.1894, 0.0059, 0.3833], ["O", "1a", 0.241, 0.4424, 0.5954], ["O", "1a", 0.2537, 0.9171, 0.0662], ["O", "1a", 0.3265, 0.1078, 0.5054], ["O", "1a", 0.3849, 0.1876, 0.0075], ["O", "1a", 0.4127, 0.7611, 0.555], ["O", "1a", 0.4409, 0.5952, 0.2355], ["O", "1a", 0.4822, 0.7015, 0.8871], ["O", "1a", 0.506, 0.3257, 0.109], ["O", "1a", 0.5542, 0.413, 0.7636], ["O", "1a", 0.5963, 0.2381, 0.4381], ["O", "1a", 0.6067, 0.8268, 0.002], ["O", "1a", 0.7008, 0.8877, 0.4823], ["O", "1a", 0.7409, 0.0957, 0.9429], ["O", "1a", 0.7577, 0.5524, 0.4144], ["O", "1a", 0.8235, 0.0025, 0.6095], ["O", "1a", 0.8903, 0.4833, 0.6983], ["O", "1a", 0.9174, 0.0679, 0.2578], ["O", "1a", 0.9398, 0.7354, 0.0967]], "relaxed_in": "r²SCAN+U (U = 2.5 eV on Fe and 1.4 eV on Ti)", "starting_structure": "a calculated one from the Materials Project"}, "values": {"magnetic_order": "ferrimagnetic", "kind_of_order_is_decided_in_this_method": false, "net_moment_μB_per_formula_unit": 6.0, "magnetisation_T": 0.16, "site_moments_μB": {"Fe2": 3.51, "Fe1": 3.52, "Ti2": -0.65, "Ti1": -0.07, "Ti3": -0.67}, "with_spin_orbit": {"sizes_of_spin_moments_μB": {"Fe": 3.51, "Ti": {"from": 0.07, "to": 0.67}}, "net_spin_moment_μB_per_formula_unit": 6.0}, "without_it_on_the_same_k_points": {"sizes_of_spin_moments_μB": {"Fe": 3.51, "Ti": {"from": 0.07, "to": 0.67}}, "net_spin_moment_μB_per_formula_unit": 6.0}, "list_of_orders": [{"order": "spins opposed in all of the Fe2–Ti2 pairs at 2.88 Å, none of the Fe1–Ti2 pairs at 5.03 Å and all of the Fe1–Fe2 pairs at 6.02 Å", "energy_meV_per_magnetic_atom": -6.4}, {"order": "spins opposed in all of the Fe2–Ti2 pairs at 2.88 Å, 1/3 of the Fe1–Ti2 pairs at 5.03 Å and half of the Fe1–Fe2 pairs at 6.02 Å", "energy_meV_per_magnetic_atom": -6.3}, {"order": "spins opposed in all of the Fe2–Ti2 pairs at 2.88 Å, 1/3 of the Fe1–Ti2 pairs at 5.03 Å and all of the Fe1–Fe2 pairs at 6.02 Å", "energy_meV_per_magnetic_atom": -6.3}, {"order": "the ground state's order (spins opposed in all of the Fe2–Ti2 pairs at 2.88 Å, all of the Fe1–Ti2 pairs at 5.03 Å and none of the Fe1–Fe2 pairs at 6.02 Å)", "energy_meV_per_magnetic_atom": -6.3}, {"order": "parallel spins", "energy_meV_per_magnetic_atom": 0}]}, "ground_state": {"method": "r²SCAN+U", "program": "dft", "energy_above_hull_meV_per_atom": 30}, "notes_on_the_results": {"notes": ["By their coarse meshes of k-points, the list's energies can be several meV off.", "The crystal's structure is within 0.1 Å of space group R3.", "The crystal's relaxation began in space group R3 with 36 atoms in the primitive cell, and didn't keep that symmetry.", "The magnetic order is undecided, since the lowest states are too close to rank with confidence. One of them has opposed spins and no net moment, and the values are for another. Spins are opposed in all of the Fe2–Ti2 pairs at 2.87 Å and in all of the Fe1–Ti3 pairs at 2.93 Å.", "No state is clearly lower than this one, of those found from 33 collinear starts. The list's distances and energies, per magnetic atom, are from rougher runs with fewer k-points, on the structure relaxed from parallel spins. With the two compared states relaxed and with the full k-points, this state lies 9.4 meV per magnetic atom below parallel spins. The list leaves out further states, from −6.3 up. The atoms that count as magnetic here are all of the Fe and 2/3 of the Ti.", "The electrons with a U may settle in several states, and this is the lowest that a search found in this cell. The orbitals with a U have less symmetry than the starting structure, and the atoms were free to follow."]}}